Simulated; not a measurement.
{"formula": "Ge2ON2", "space_group": "Cc", "property": "spin–orbit splittings at the band edges", "method": {"name": "r²SCAN with spin–orbit coupling", "program": "dft", "known_error": "In our tests on 11 semiconductors with no atom heavier than tellurium, r²SCAN's split-off energies were typically 5% under the measured ones (in Carrier and Wei, arXiv:cond-mat/0403409), while its gaps are usually too narrow, and its spin splittings have had only one test against measurement (Sakano et al., arXiv:1205.3005)."}, "notes": ["The bands, and so the gap, were made self-consistent with spin–orbit coupling, with no atom moved.", "Coordinates of k are in the reciprocal axes of the conventional cell.", "The remaining notes are on the crystal's structure and ground state.", "The gap in r²SCAN is typically 20 to 30% too narrow, by our tests."], "caution": "The crystal's structure or ground state is in some doubt; see the notes after the results.", "values": {"r²SCAN_gap_without_the_coupling_eV": 3.02, "r²SCAN_gap_with_the_coupling_eV": 3.02, "valence_top_at": "near k = (0.49, 0.51, 0)", "conduction_bottom_at": "Γ", "valence_spin_splitting_meV": 0, "valence_spin_splitting_coefficient_α_eV_Å": "under 0.05", "conduction_spin_splitting_meV": 0, "conduction_spin_splitting_coefficient_α_eV_Å": "under 0.05"}, "structure": {"cell": {"a": 5.35, "b": 9.717, "c": 5.313, "beta": 108.59}, "sites": [["Ge", "4a", 0, 0.0834, 0], ["Ge", "4a", 0.009, 0.2428, 0.5045], ["O", "4a", 0.1577, 0.3762, 0.379], ["N", "4a", 0.0721, 0.0784, 0.3601], ["N", "4a", 0.1512, 0.2243, 0.8689]], "relaxed_in": "r²SCAN", "starting_structure": "a calculated one from the Alexandria database"}, "ground_state": {"method": "r²SCAN", "program": "dft", "energy_above_hull_meV_per_atom": 73, "magnetic_order": "none"}, "notes_on_the_results": {"notes": ["Without the coupling, neither edge is a threefold level that lies clear of the other bands, so no split-off energy is given.", "Spins at the valence edge: the band's two branches lie within 1 meV of each other. Near the zone-boundary point k = (0.5, 0.5, 0) they have no splitting that is linear in k, or one with a coefficient under 0.05 eV Å. The fit gives about 0.006, which is too small to be resolved here.", "Spins at the conduction edge: the band's two branches lie within 1 meV of each other. Near Γ they have no splitting that is linear in k, or one with a coefficient under 0.05 eV Å. The fit gives about 0.014, which is too small to be resolved here.", "The remaining notes are on the crystal's structure and ground state.", "Another structure of this formula, a measured one (COD 1001224) in space group Cmc2_1, lies 69 meV per atom below the crystal."]}, "run_times": {"this_property": ["r²SCAN+SOC single point with band energies (10 atoms, 80 k-points, with a search for the band edges over many further k-points): 29 s on 16 vCPUs (Intel Xeon)."]}}